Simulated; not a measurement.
{"subject": "Diffusion of one Fe adatom on Nb(100)", "series": ["Adatoms on Nb(100), in which the adatom changes", "Fe adatoms on metals' bcc (100) faces, in which the substrate's metal changes"], "substrate": "The cell has Nb₉₆ and one adatom, in 13.17 × 13.17 Å at 90°, and is 23.7 Å high. It was cut from the bcc crystal (a = 3.294 Å in r²SCAN+rVV10), and its lowest 32 atoms are held. The clean slab was relaxed in each semilocal method, also from one random shake, which found nothing lower by over 0.02 eV. No other reconstruction was tried, whatever the real face does.", "method": {"r²SCAN+rVV10": "Plane-wave PAW in the DFT code, with a cutoff of 510 eV (the middle of a smooth one), 3 × 3 k-points centred on Γ, Gaussian smearing of 0.15 eV extrapolated to zero, and a dipole correction. Spin is collinear, with a free moment. Each site and saddle is converged to 0.03 eV/Å on DFT's own forces, and each saddle's DFT curvature along its path is negative or nearly zero, unless a doubt says otherwise. Forces had an SCF tolerance of 1e-6 eV an atom, which is looser than the default. Each energy had the default, and the program's search for lower electronic states.", "PBEsol": "Converged in the same way at its own lattice constant (-0.7%), with a cutoff of 420 eV. Its points began at r²SCAN+rVV10's, and it had no search of its own for other sites or paths.", "RPBE": "Converged in the same way at its own lattice constant (+1.1%), with a cutoff of 420 eV. r²SCAN+rVV10's points didn't give its barriers, so it had a search of its own, from those paths.", "search": "The learned potential PET-OMat-S v1.0.0, corrected to this case's 32 r²SCAN+rVV10 points, proposed the structures. From 5 unlike places it found 2 sites and traced 2 paths between sites, and 2 exchanges with one surface atom, of which DFT followed the lowest if it came within about 0.6 eV of the hops. Every energy here is DFT's, but which sites a saddle joins, and the stability of each point in other directions, rest on that corrected potential. An exchange that DFT didn't follow can still end far below the adatom's lowest site.", "left_out": "The energies have no zero-point or thermal part, and no spin–orbit coupling. The cell is neutral, and the surface has no defects but those named."}, "known_errors": ["Against 87 measured barriers on flat faces, mostly of metals, r²SCAN+rVV10's median error is 26% (0.08 eV), more often too high than too low, which misses our mark of 20%. Between cases that share an adatom or a substrate and differ by over 0.1 eV, it has the right order in 169 of 186 pairs, with a mean error of 47% of the mean difference. The measurements have errors too, and those of different laboratories sometimes differ severalfold. On the 67 that all three have, the median errors are 25% in r²SCAN+rVV10, 26% in PBEsol and 19% in RPBE.", "Against 26 measured adsorption energies of metal atoms, nearly all on metals, r²SCAN+rVV10's median error is 26% (0.53 eV; always guessing the measured median gives 15%), and it binds too strongly in 21. That misses our mark of 10%.", "A harder search from other starts, begun on another potential, was made for 24 random cases of this sort. It changed none of 31 barriers by over 0.03 eV, and 2 more had a value in only one of the searches. Rearranged structures are only met by chance, and it met one over 0.1 eV below the usual search's lowest in 1 of those cases. In one its lowest site was 1.6 eV (20%) higher.", "In 15 random cases on flat metals, two more layers with a finer k-mesh and more vacuum changed barriers by a mean of 0.01 eV (2% of their mean size) and at most 0.03 eV, and adsorption energies by a mean of 0.04 eV (1% or less of their mean size) and at most 0.14 eV. In 1 case the larger cell gave no barrier. In one more the two cells' lowest sites were unlike structures, 2.8 eV apart.", "In 11 random cases on flat metals, a wider cell changed barriers by a mean of 0.01 eV (3% of their mean size) and at most 0.07 eV, and adsorption energies by a mean of 0.04 eV (1% of their mean size) and at most 0.11 eV. In one more the two cells' lowest sites were unlike structures, 1.1 eV apart."], "meanings": "An adsorption energy is from the clean slab and the free atom, and is negative where the atom binds. A barrier for hopping is the highest saddle on the lowest route that was found from the adatom's lowest site to a copy of it, less that site's energy. A structure counts as rearranged, and not as a site, if an atom of the slab has left its place, or if the adatom lies over 2 Å below where it would touch the slab from above (by covalent radii). In an exchange the adatom takes a surface atom's place, and that atom becomes the adatom. Its barrier also counts from the lowest site.", "energies_eV": {"barrier for hopping, in the easiest direction": {"r²SCAN+rVV10": 1.092, "PBEsol": 1.056, "RPBE": 1.061}, "barrier for exchange with a surface atom": {"RPBE": 1.582}, "adsorption energy": {"r²SCAN+rVV10": -4.672, "PBEsol": -5.755, "RPBE": -4.392}}, "agreement_between_methods": ["The barrier for hopping spans 0.036 eV among these 3 methods, or 3% of their mean size.", "The adsorption energy spans 1.363 eV among these 3 methods, or 28% of their mean size.", "They agree on the sign of each energy that more than one of them gives."], "rates_per_second": {"about": "At 25, 100, 250 and 400 °C, for crossing one copy of that saddle from the site that its barrier counts from, by transition-state theory with no tunnelling or recrossing. Every method takes r²SCAN+rVV10's prefactors, which treat the adatom alone, on a held slab, as a quantum harmonic oscillator. The prefactors haven't been checked against measurements, and an error of 0.1 eV in a barrier changes a rate 49-fold at 25 °C and 5.6-fold at 400 °C.", "hopping, in the easiest direction": {"prefactor": "8.7e12, 8.6e12, 8.5e12, 8.5e12 (from vibrations of 4.5, 4.6 and 5.5 THz at the site, and 2.3 and 5.9 THz across the saddle)", "r²SCAN+rVV10": "3.0e-6, 1.5e-2, 2.6e2, 5.7e4", "PBEsol": "1.2e-5, 4.7e-2, 5.7e2, 1.1e5", "RPBE": "1.0e-5, 4.0e-2, 5.1e2, 9.7e4", "fastest_over_slowest": "4.1, 3.1, 2.2, 1.9"}, "exchange with a surface atom": {"prefactor": "8.7e12, 8.6e12, 8.5e12, 8.5e12 (assumed to be that for hopping in the easiest direction, so these rates may be tenfold off or more)", "RPBE": "1.6e-14, 3.7e-9, 4.9e-3, 1.2e1"}}, "routes_in_r²SCAN+rVV10": {"barrier for hopping, in the easiest direction": "Routes of this height span the whole plane. On the corrected potential one of them has 2 moves, of 1.7 and 1.7 Å, and advances by (-3.3, 0.0) Å."}, "sites_and_saddles_in_r²SCAN+rVV10": {"lowest site": {"place": "a fourfold hollow", "nearest_neighbours_A": "4 Nb at 2.54, 1 Nb at 2.98", "height_over_the_clean_slab's_outermost_atom_A": 1.43, "most_displaced_atom_of_the_slab": "Nb, by 0.20 Å", "adatom's_Bader_charge_e": -0.68, "adatom's_Hirshfeld_moment_muB": 2.54, "cell's_moment_muB": 1.08, "change_in_the_work_function_eV": 0.13, "atoms_around_the_adatom_A": "Fe 0.00 0.00 0.00; Nb 1.54 -1.54 -1.30; Nb -1.54 -1.54 -1.30; Nb -1.54 1.54 -1.30; Nb 1.54 1.54 -1.30; Nb 0.00 0.00 -2.98"}, "saddle of the hop": {"energy_over_the_lowest_site_eV": 1.092, "place": "0.5 Å from a bridge", "nearest_neighbours_A": "2 Nb at 2.28, 1 Nb at 2.63", "height_over_the_clean_slab's_outermost_atom_A": 0.95, "most_displaced_atom_of_the_slab": "Nb, by 0.51 Å", "adatom's_Bader_charge_e": -0.64, "adatom's_Hirshfeld_moment_muB": 2.42, "cell's_moment_muB": 2.2, "change_in_the_work_function_eV": 0.19, "adatom's_rough_share_of_the_motion_along_the_path": 0.77, "atoms_around_the_adatom_A": "Fe 0.00 0.00 0.00; Nb 0.45 2.11 -0.75; Nb 0.45 -2.11 -0.75; Nb -1.12 0.00 -2.38; Nb 2.03 0.00 -2.22; Nb -2.63 1.59 -0.90; Nb -2.63 -1.59 -0.90; Nb 3.68 1.65 -0.93; Nb 3.68 -1.65 -0.93"}, "other site 1": {"energy_over_the_lowest_site_eV": 0.998, "place": "a bridge", "nearest_neighbours_A": "2 Nb at 2.21", "height_over_the_clean_slab's_outermost_atom_A": 0.84, "most_displaced_atom_of_the_slab": "Nb, by 0.53 Å", "adatom's_Bader_charge_e": -0.71, "adatom's_Hirshfeld_moment_muB": 1.8, "cell's_moment_muB": 1.05, "change_in_the_work_function_eV": 0.2, "atoms_around_the_adatom_A": "Fe 0.00 0.00 0.00; Nb 2.12 0.00 -0.61; Nb -2.13 0.00 -0.61; Nb 0.00 1.57 -2.18; Nb 0.00 -1.58 -2.18; Nb -1.63 3.15 -0.80; Nb 1.63 3.15 -0.80; Nb -1.63 -3.16 -0.80; Nb 1.63 -3.16 -0.80"}}, "in_the_other_searches": {"RPBE": {"lowest site": {"place": "a fourfold hollow", "nearest_neighbours_A": "4 Nb at 2.51, 1 Nb at 2.97", "size_of_the_adatom's_moment_muB": 1.62}, "saddle of the easiest hop": {"place": "0.6 Å from a bridge", "nearest_neighbours_A": "2 Nb at 2.29, 1 Nb at 2.61", "size_of_the_adatom's_moment_muB": 1.75}}}, "clean_surface": {"work_function_eV": {"r²SCAN+rVV10": 3.64, "PBEsol": 3.66, "RPBE": 3.39}, "top_layer's_d_band_centre_from_the_Fermi_level_eV": {"r²SCAN+rVV10": {"Nb": 0.66}}}, "free_atom": {"moment_muB": {"r²SCAN+rVV10": 4.0, "PBEsol": 4.0, "RPBE": 4.0}}, "notes_on_the_results": {"doubts": ["The methods give the adatom unlike spins at its lowest site, with 2.5 μB in r²SCAN+rVV10, 1.1 μB in PBEsol and 1.6 μB in RPBE."]}, "run_times": ["r²SCAN+rVV10 relaxation of a bulk metal in the DFT code (1 atoms): 10 s on 8 vCPUs (AMD EPYC).", "r²SCAN+rVV10 relaxation of a clean slab (96 atoms): 1,505 s on 16 vCPUs (AMD EPYC).", "search for sites and paths on the learned potential PET-OMat-S v1.0.0 (97 atoms): 218 s on 8 vCPUs (AMD EPYC).", "r²SCAN+rVV10 single points that steer the search in the DFT code, 5 runs (97 atoms): 19 to 52 s each on one H100.", "search for sites and paths on the learned potential PET-OMat-S v1.0.0, corrected to the DFT points so far, 9 runs (97 atoms): 122 to 294 s each on 8 vCPUs (AMD EPYC, Intel Xeon).", "r²SCAN+rVV10 points that settle a minimum, and its search for lower states, in the DFT code, 2 runs (97 atoms): 124 to 149 s each on one H100.", "r²SCAN+rVV10 points that settle a saddle, and its search for lower states, in the DFT code, 2 runs (97 atoms): 167 to 169 s each on one H100.", "r²SCAN+rVV10 single point of a clean slab, with the search for lower states, in the DFT code (96 atoms): 71 s on one H100.", "r²SCAN+rVV10 states of a free atom in the DFT code (1 atoms): 74 s on 8 vCPUs (AMD EPYC).", "r²SCAN+rVV10 single points for the adatom's vibrations in the DFT code, 2 runs (97 atoms): 59 to 118 s each on one H100.", "PBEsol relaxation of a bulk metal in the DFT code (1 atoms): 8 s on 8 vCPUs (AMD EPYC).", "PBEsol relaxation of a clean slab, 2 runs (96 atoms): 76 to 498 s each on 16 vCPUs (Intel Xeon).", "PBEsol single point of a clean slab, with the search for lower states, in the DFT code (96 atoms): 527 s on 16 vCPUs (Intel Xeon).", "PBEsol states of a free atom in the DFT code (1 atoms): 20 s on 8 vCPUs (AMD EPYC).", "PBEsol points that settle a minimum, and its search for lower states, in the DFT code (97 atoms): 45 s on one H100.", "PBEsol points that settle a saddle, and its search for lower states, in the DFT code (97 atoms): 70 s on one H100.", "RPBE relaxation of a bulk metal in the DFT code (1 atoms): 8 s on 8 vCPUs (AMD EPYC).", "RPBE relaxation of a clean slab, 2 runs (96 atoms): 34 to 669 s each on 16 vCPUs (AMD EPYC).", "RPBE single point of a clean slab, with the search for lower states, in the DFT code (96 atoms): 440 s on 16 vCPUs (AMD EPYC).", "RPBE states of a free atom in the DFT code (1 atoms): 76 s on 8 vCPUs (AMD EPYC).", "RPBE points that settle a minimum, and its search for lower states, in the DFT code, 4 runs (97 atoms): 37 to 61 s each on one H100.", "RPBE points that settle a saddle, and its search for lower states, in the DFT code, 4 runs (97 atoms): 44 to 110 s each on one H100.", "RPBE single points that steer the search in the DFT code, 3 runs (97 atoms): 13 to 28 s each on one H100."]}